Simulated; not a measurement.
{"material": "amorphous SiO₂/largely crystalline HfO₂ with an oxide layer of 75% Pr and 25% P", "family": "dipole layers between amorphous silica and largely crystalline hafnia", "design": {"dopant": "Pr", "codopant": "P", "share": 25}, "added_cations_1e14_per_cm2": {"P": 1.81, "Pr": 5.44}, "method": "Learned potentials made this structure. NEP89 quenched the two films, and PET-MAD relaxed them, and then, with every mass set to 25 u, melted the middle of the stack at 5000 K, held it at 3200 K for 4.5 ps, cooled it to 1400 K in 9 ps and then to 100 K, and relaxed it. r²SCAN in our DFT code at 500 eV (PAW, Γ point, dipole correction) then relaxed it for up to 12 steps, towards 0.12 eV/Å. Atoms tagged 0 stayed where the potentials put them, and those tagged 2 moved as one body. The undoped stacks' and crystalline oxides' values were calculated beforehand in our DFT code, with the same PAW files. A threshold shift is the vacuum step of a blank, which is the same stack with a layer of HfO₂, less this stack's. The learned potential is poor for open 4f shells, so it melted La in place of Pr, and only the DFT relaxation tells the two apart. There Pr is trivalent, with its 4f electrons held in the core, so their levels are left out of the gap. In trials with P alone, no chain of bonds joined the silica to the hafnia in 3 of 16 cells. The shift of such a cell is that of two separate faces with the oxide between them, and not of a bonded gate stack.", "check_against_measurements": "This method missed its check: for six elements, differences between mean shifts were 0.32 V off, where 0.25 was allowed and predicting no change gives 0.44. That supports a large change's direction, and not its size. The other quantities are unchecked. No measured shift was compared for P. No measured shift was compared for Pr.", "limits": "There is no silicon channel, gate metal or fixed charge, and the layer was put at the interface by hand. The potentials have no explicit long-range electrostatics. PET-MAD's energies favour large dipoles more than r²SCAN's do, so it probably exaggerates differences between layers. The slab's free faces can set its gap. The melt's height is fixed by an assumed volume for each oxide, which the added thickness mostly repeats.", "note": "This is one small glass. Its step scatters from glass to glass by 0.6 to 1.2 V, depending on the layer, so only the mean of many is a prediction. A state's shares are as our DFT code divides it among the atoms, and another division would give other shares.", "caution": "Some of these results are doubtful; see the notes after them.", "zero_of_the_shifts": "The blank only adds HfO₂ to HfO₂, which should shift nothing, yet its vacuum step lies 0.26 ± 0.05 V from that of the stack with no layer, for an unknown cause. So the zero of these shifts is unsure by about that much, and those from the blank were mostly more negative than the measured ones.", "threshold_shift_of_all_cells_V": {"mean": -0.484, "standard_error": 0.085, "cells": 127, "mean_from_the_stack_with_no_layer": -0.223}, "r2SCAN": {"vacuum_step_hafnia_less_silica_eV": -1.923, "slab_gap_eV": 3.97, "highest_filled_state_shares": {"O": 0.95, "Si": 0.03, "Hf": 0.0, "Pr": 0.02, "P": 0.0}, "lowest_empty_state_shares": {"O": 0.41, "Si": 0.0, "Hf": 0.58, "Pr": 0.0, "P": 0.0}, "threshold_shift_V": -0.077, "largest_force_left_eV_per_angstrom": 1.05, "dopants": {"P": {"effective_coordination_number": 3.98, "oxygen_bond_angstrom": 1.536, "share_of_its_oxygens_on_Si": 0.12, "share_of_its_oxygens_on_Hf": 0.75}, "Pr": {"effective_coordination_number": 5.42, "oxygen_bond_angstrom": 2.418, "share_of_its_oxygens_on_Si": 0.56, "share_of_its_oxygens_on_Hf": 0.52}}, "Si_O_Si_bridges": 40, "oxygens_on_one_Si": 15, "O_O_bonds": 0}, "HSE06_on_that_structure": {"vacuum_step_hafnia_less_silica_eV": -2.071, "slab_gap_eV": 5.07}, "structure_from_the_learned_potentials": {"cell_angstrom": [10.5, 10.5, 29.0], "elements": "O O O O Si O O Si O O O Si O O Si O O Si O O O O O O O O O O Si O Si O Si O O Si O Si O O O O Si O Si O O Si O O Si Si Si O O Si O O O O O Si Si O Si Si O Si Si Si O O O O O O O O O O O Hf Hf O Hf Hf O O O O O O O O O O O O O Hf O Hf O Hf O O O Hf O O O O Hf O O O O O Hf O Hf O Hf Hf Hf Hf Hf Hf Hf Hf O O O Hf Hf O O Hf O O O Hf O Hf O Pr P Pr P Pr Pr O O O O O O O O O O Pr Pr O O O", "tags": "1011110101001111001100110100100110001000100101010101011100000001010010011121111122212121112221212222221212111222111122121121111121221222222211121111111111111111111111", "positions_angstrom": [[1.367, 1.968, 9.625], [8.316, 8.392, 5.19], [4.998, 4.644, 11.869], [6.47, 5.531, 14.895], [2.215, 2.159, 11.025], [8.184, 4.847, 11.873], [6.318, 6.711, 5.011], [1.396, 3.706, 13.374], [1.421, 1.264, 5.265], [6.854, 9.365, 12.124], [6.534, 1.057, 5.69], [5.37, 5.598, 5.703], [3.848, 2.389, 10.956], [0.073, 4.411, 13.958], [8.269, 9.062, 11.332], [7.045, 2.089, 15.513], [9.181, 1.003, 5.331], [1.27, 0.757, 8.562], [4.265, 7.063, 11.867], [9.049, 2.42, 12.194], [0.269, 9.429, 5.466], [5.67, 9.144, 5.498], [8.562, 7.526, 11.865], [3.464, 7.77, 8.412], [2.613, 5.385, 7.306], [6.526, 6.369, 10.541], [7.86, 4.992, 7.867], [8.038, 2.604, 7.048], [4.991, 5.98, 10.928], [3.978, 0.631, 5.466], [2.709, 4.539, 5.922], [9.131, 6.195, 9.775], [3.595, 9.377, 8.815], [3.137, 3.019, 6.219], [5.168, 0.045, 7.763], [8.206, 8.943, 8.09], [1.901, 9.803, 9.141], [0.126, 0.5, 5.849], [1.202, 4.577, 5.33], [2.591, 0.856, 7.635], [1.496, 3.428, 11.754], [9.595, 8.329, 7.511], [6.825, 8.054, 5.772], [4.182, 5.496, 9.582], [2.78, 1.459, 6.134], [6.676, 2.87, 10.943], [8.992, 4.563, 5.528], [8.079, 6.252, 11.017], [10.44, 6.802, 5.537], [4.952, 10.056, 13.831], [10.389, 5.257, 6.01], [6.538, 6.923, 15.751], [3.793, 6.082, 8.147], [9.415, 10.088, 11.764], [9.081, 3.63, 9.722], [6.434, 9.44, 13.69], [3.939, 5.173, 5.034], [8.042, 10.459, 7.525], [7.034, 8.044, 7.401], [0.086, 0.824, 7.461], [4.993, 6.322, 7.103], [9.786, 8.22, 5.896], [7.77, 4.099, 6.518], [8.11, 8.989, 9.71], [9.235, 4.966, 8.737], [5.205, 3.015, 11.716], [6.305, 4.276, 5.859], [5.329, 0.082, 6.14], [8.269, 3.324, 11.124], [7.97, 1.132, 6.413], [10.423, 5.112, 7.645], [9.366, 1.602, 14.728], [5.028, 3.567, 20.192], [4.558, 5.363, 18.391], [5.813, 7.113, 23.935], [9.82, 7.368, 20.308], [4.632, 7.22, 20.142], [7.649, 5.017, 18.908], [4.668, 0.169, 20.304], [7.238, 0.127, 20.174], [8.576, 1.862, 22.172], [1.856, 8.859, 23.561], [4.442, 0.11, 22.462], [1.917, 10.418, 19.988], [9.69, 3.612, 22.462], [8.984, 3.589, 18.504], [5.854, 5.357, 21.979], [7.671, 2.111, 18.745], [0.555, 9.948, 14.108], [4.888, 1.729, 18.144], [8.255, 7.108, 23.987], [3.003, 0.11, 23.985], [3.327, 5.36, 22.173], [7.794, 6.901, 16.742], [0.562, 7.112, 23.933], [10.02, 3.367, 20.221], [5.813, 3.609, 23.936], [0.605, 8.858, 21.976], [3.004, 3.609, 23.989], [1.855, 5.359, 23.561], [8.254, 0.109, 23.985], [7.108, 8.859, 23.562], [4.843, 9.124, 18.28], [1.856, 1.858, 23.561], [7.135, 7.16, 20.042], [0.604, 5.36, 21.975], [7.568, 8.952, 18.432], [6.108, 8.939, 19.874], [9.455, 3.698, 16.595], [3.326, 1.861, 22.172], [8.578, 8.859, 22.172], [8.575, 5.361, 22.171], [10.47, 0.843, 12.92], [2.701, 0.444, 16.56], [7.57, 10.47, 14.304], [5.029, 7.121, 16.433], [8.254, 3.611, 23.989], [5.854, 1.852, 21.979], [5.946, 5.514, 19.895], [0.603, 1.851, 21.977], [3.342, 0.12, 18.512], [2.121, 6.472, 16.942], [7.106, 1.858, 23.563], [3.848, 7.336, 18.122], [0.828, 8.657, 19.774], [3.73, 3.495, 18.259], [8.694, 0.115, 18.66], [6.005, 1.715, 19.874], [4.441, 3.611, 22.465], [0.762, 1.676, 19.942], [3.004, 7.109, 23.986], [5.854, 8.858, 21.978], [9.936, 0.068, 20.31], [9.692, 0.111, 22.46], [7.106, 5.36, 23.563], [3.326, 8.86, 22.172], [0.563, 3.612, 23.931], [4.442, 7.112, 22.462], [5.814, 0.111, 23.934], [0.562, 0.11, 23.933], [10.086, 8.895, 18.2], [8.634, 7.218, 18.605], [2.446, 2.086, 18.916], [9.692, 7.11, 22.46], [1.718, 4.379, 18.252], [8.407, 4.082, 14.46], [1.319, 5.86, 18.14], [1.009, 2.521, 16.306], [8.092, 0.987, 15.347], [4.594, 1.65, 15.175], [4.08, 6.085, 14.136], [1.376, 2.179, 14.032], [2.366, 8.797, 18.167], [8.424, 0.251, 16.612], [4.241, 9.589, 10.248], [2.716, 4.423, 13.891], [10.297, 5.923, 18.005], [2.797, 7.986, 14.234], [6.576, 8.074, 14.548], [3.438, 3.282, 16.367], [1.855, 6.682, 19.349], [1.494, 8.903, 15.805], [3.27, 9.282, 12.237], [1.795, 0.799, 11.849], [5.268, 2.457, 13.211], [10.239, 1.62, 18.196]]}, "structure_after_r2SCAN": {"cell_angstrom": [10.5, 10.5, 29.0], "elements": "O O O O Si O O Si O O O Si O O Si O O Si O O O O O O O O O O Si O Si O Si O O Si O Si O O O O Si O Si O O Si O O Si Si Si O O Si O O O O O Si Si O Si Si O Si Si Si O O O O O O O O O O O Hf Hf O Hf Hf O O O O O O O O O O O O O Hf O Hf O Hf O O O Hf O O O O Hf O O O O O Hf O Hf O Hf Hf Hf Hf Hf Hf Hf Hf O O O Hf Hf O O Hf O O O Hf O Hf O Pr P Pr P Pr Pr O O O O O O O O O O Pr Pr O O O", "tags": "1011110101001111001100110100100110001000100101010101011100000001010010011121111122212121112221212222221212111222111122121121111121221222222211121111111111111111111111", "positions_angstrom": [[1.299, 2.023, 9.564], [8.316, 8.392, 5.19], [4.967, 4.65, 11.834], [6.656, 5.437, 14.478], [2.207, 2.362, 10.896], [8.041, 4.782, 11.735], [6.318, 6.711, 5.011], [1.145, 4.228, 12.986], [1.421, 1.264, 5.265], [7.044, 9.544, 12.029], [6.534, 1.057, 5.69], [5.37, 5.598, 5.703], [3.822, 2.509, 10.698], [-0.118, 5.186, 13.14], [8.41, 9.029, 11.316], [7.052, 2.231, 15.62], [9.181, 1.003, 5.331], [1.27, 0.757, 8.562], [4.207, 7.075, 11.79], [8.961, 2.366, 11.948], [0.269, 9.429, 5.466], [5.67, 9.144, 5.498], [8.544, 7.488, 11.856], [3.518, 7.824, 8.376], [2.613, 5.385, 7.306], [6.492, 6.43, 10.499], [7.86, 4.992, 7.867], [8.038, 2.604, 7.048], [4.977, 5.991, 10.893], [3.978, 0.631, 5.466], [2.709, 4.539, 5.922], [9.118, 6.19, 9.77], [3.779, 9.442, 8.754], [3.137, 3.019, 6.219], [5.168, 0.045, 7.763], [8.206, 8.943, 8.09], [1.992, 9.884, 9.252], [0.126, 0.5, 5.849], [1.202, 4.577, 5.33], [2.591, 0.856, 7.635], [1.606, 3.766, 11.463], [9.595, 8.329, 7.511], [6.825, 8.054, 5.772], [4.16, 5.488, 9.569], [2.78, 1.459, 6.134], [6.575, 2.875, 10.718], [8.992, 4.563, 5.528], [8.036, 6.239, 10.984], [10.44, 6.802, 5.537], [4.78, 9.799, 13.453], [10.389, 5.257, 6.01], [6.731, 6.793, 15.347], [3.793, 6.082, 8.147], [9.657, 9.927, 11.818], [9.077, 3.597, 9.626], [6.33, 9.381, 13.466], [3.939, 5.173, 5.034], [8.042, 10.459, 7.525], [7.034, 8.044, 7.401], [0.086, 0.824, 7.461], [4.993, 6.322, 7.103], [9.786, 8.22, 5.896], [7.77, 4.099, 6.518], [8.227, 9.009, 9.702], [9.235, 4.966, 8.737], [5.142, 3.027, 11.547], [6.305, 4.276, 5.859], [5.329, 0.082, 6.14], [8.151, 3.303, 10.94], [7.97, 1.132, 6.413], [10.423, 5.112, 7.645], [9.035, 1.524, 14.326], [5.396, 3.424, 19.796], [4.907, 5.206, 17.973], [6.2, 6.964, 23.52], [10.156, 7.24, 19.878], [4.983, 7.051, 19.754], [8.035, 4.886, 18.493], [5.042, 0.019, 19.911], [7.582, -0.011, 19.759], [8.962, 1.712, 21.758], [2.242, 8.709, 23.147], [4.829, -0.04, 22.048], [2.27, 10.28, 19.623], [10.076, 3.462, 22.047], [9.397, 3.468, 18.082], [6.241, 5.207, 21.564], [8.067, 2.027, 18.44], [0.851, 10.722, 14.404], [5.221, 1.572, 17.74], [8.642, 6.958, 23.573], [3.39, -0.04, 23.571], [3.714, 5.211, 21.759], [7.991, 6.776, 16.349], [0.949, 6.962, 23.519], [10.411, 3.235, 19.814], [6.2, 3.46, 23.522], [0.992, 8.708, 21.562], [3.39, 3.46, 23.575], [2.242, 5.21, 23.147], [8.641, -0.041, 23.571], [7.494, 8.709, 23.148], [5.188, 8.958, 17.897], [2.243, 1.708, 23.147], [7.467, 6.99, 19.637], [0.991, 5.211, 21.561], [7.969, 8.789, 18.081], [6.474, 8.786, 19.466], [9.867, 3.562, 16.18], [3.713, 1.711, 21.758], [8.964, 8.709, 21.758], [8.962, 5.211, 21.757], [10.43, 1.018, 12.788], [3.013, 0.311, 16.268], [6.941, 10.613, 14.429], [5.209, 6.987, 16.023], [8.641, 3.462, 23.574], [6.24, 1.702, 21.565], [6.295, 5.343, 19.468], [0.99, 1.701, 21.563], [3.703, -0.017, 18.185], [2.439, 6.344, 16.557], [7.493, 1.708, 23.149], [4.155, 7.188, 17.765], [1.152, 8.539, 19.363], [4.048, 3.349, 17.816], [9.038, -0.014, 18.288], [6.36, 1.591, 19.448], [4.828, 3.461, 22.051], [1.128, 1.549, 19.529], [3.39, 6.96, 23.572], [6.241, 8.708, 21.564], [10.309, -0.088, 19.908], [10.079, -0.039, 22.046], [7.493, 5.21, 23.149], [3.713, 8.71, 21.758], [0.95, 3.462, 23.517], [4.828, 6.962, 22.048], [6.2, -0.039, 23.52], [0.949, -0.04, 23.519], [10.466, 8.792, 17.739], [8.941, 7.021, 18.197], [2.857, 1.966, 18.639], [10.079, 6.961, 22.046], [2.054, 4.231, 17.867], [8.654, 4.068, 14.164], [1.655, 5.707, 17.747], [1.332, 2.243, 15.769], [7.924, 1.042, 15.23], [4.828, 1.373, 14.922], [4.001, 6.098, 13.981], [0.595, 2.81, 13.647], [2.701, 8.666, 17.815], [8.485, 0.21, 16.363], [4.412, 9.587, 10.198], [2.427, 4.573, 13.886], [10.631, 5.762, 17.61], [2.616, 7.964, 13.956], [6.726, 8.036, 14.24], [3.658, 3.097, 15.957], [2.18, 6.529, 18.96], [1.565, 8.926, 15.657], [3.04, 9.242, 11.946], [1.82, 1.092, 11.872], [5.173, 2.354, 12.977], [10.62, 1.466, 17.775]]}, "notes_on_the_results": {"known_limit": "Where our DFT code holds a lanthanide's 4f shell in the core, it uses pslibrary's PAW files with an added f projector. That projector was set by agreement with VASP, so a repeat in VASP isn't wholly independent. "}, "run_times": ["melt and quench of 2 cells with the learned potential PET-MAD, 64 runs (166 atoms): 2,110 to 5,185 s each on 4 vCPUs (AMD EPYC, Intel Xeon).", "r²SCAN relaxation in our DFT code, 127 runs (166 atoms): 153 to 1,042 s each on 16 vCPUs (AMD EPYC, Intel Xeon).", "HSE06 single point in our DFT code, 4 runs (166 atoms): 473 to 722 s each on 16 vCPUs (AMD EPYC)."]}